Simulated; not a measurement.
{"formula": "CuO", "space_group": "P4_2/mmc", "property": "shifts of the vibrations at Γ with pressure", "method": {"name": "harmonic modes at Γ, from force constants by displacements in r²SCAN, in cells with 1% less and more volume, with the shape and atoms relaxed, in the same magnetic order", "program": "The DFT code, with our own scripts for the modes and their slopes", "known_error": "We haven't tested a magnet's slopes against measurement, but in 14 insulators without moments, half of 62 measured slopes, all under 10 cm⁻¹ per GPa, were met within 0.4."}, "notes": ["A Grüneisen parameter is −d ln ν/d ln V, and a slope is that times the frequency over the bulk modulus, both at zero pressure and 0 K.", "Polar modes are taken at their transverse frequencies.", "The magnetic order lowers the symmetry, and so splits some lines. Their means are given.", "In our tests, two codes' Grüneisen parameters differed by up to 0.15 for lines above 170 cm⁻¹, and mostly by up to 0.4 for those from 90 to 150, and none under 90 was compared.", "The remaining notes are on the crystal's structure and ground state.", "r²SCAN binds monovalent Cu in oxides too weakly against divalent Cu and the metal, by about 0.1 eV for each Cu atom in our test against measurement. So it makes Cu₂O unstable against CuO and Cu, though the real one is stable.", "r²SCAN can choose the wrong magnetic order, or give one to a crystal that really has none."], "caution": "Some of these results are doubtful; see the notes after them.", "structure": {"cell": {"a": 2.894, "c": 5.141}, "sites": [["Cu", "2c", 0, 0.5, 0], ["O", "2e", 0, 0, 0.25]], "relaxed_in": "r²SCAN", "starting_structure": "a calculated one from the Alexandria database"}, "values": {"highest_mode_slope_cm-1_per_GPa": 4.1, "highest_mode_gruneisen_parameter": 1.07, "least_gruneisen_parameter_of_modes_from_50_cm-1": -0.07, "modes": [{"frequency_cm-1": 177, "symmetry": "Eu", "allowed_in": "infrared", "gruneisen_parameter": -0.07, "slope_cm-1_per_GPa": -0.1, "kinetic_energy_and_motion": "Cu 95%"}, {"frequency_cm-1": 314, "symmetry": "B2u", "allowed_in": "neither Raman nor infrared", "gruneisen_parameter": 1.4, "slope_cm-1_per_GPa": 2.8, "kinetic_energy_and_motion": "Cu 100%"}, {"frequency_cm-1": 317, "symmetry": "Eg", "allowed_in": "Raman", "gruneisen_parameter": 1.85, "slope_cm-1_per_GPa": 3.7, "kinetic_energy_and_motion": "O 100%"}, {"frequency_cm-1": 503, "symmetry": "Eu", "allowed_in": "infrared", "gruneisen_parameter": 1.41, "slope_cm-1_per_GPa": 4.5, "kinetic_energy_and_motion": "O 75%, Cu 25%; stretches Cu–O"}, {"frequency_cm-1": 533, "symmetry": "A2u", "allowed_in": "infrared", "gruneisen_parameter": 1.76, "slope_cm-1_per_GPa": 5.9, "kinetic_energy_and_motion": "O 80%, Cu 20%; stretches Cu–O"}, {"frequency_cm-1": 616, "symmetry": "B1g", "allowed_in": "Raman", "gruneisen_parameter": 1.07, "slope_cm-1_per_GPa": 4.1, "kinetic_energy_and_motion": "O 100%; stretches Cu–O"}], "bulk_modulus_GPa": 159, "percent_change_of_axes_for_1_percent_of_volume": {"a": 0.44, "c": 0.11}}, "ground_state": {"method": "r²SCAN", "program": "dft", "energy_above_hull_meV_per_atom": 9, "magnetic_order": "antiferromagnetic"}, "notes_on_the_results": {"notes": ["Those differ slightly, which adds to the error of any difference between the runs, and can by itself fail a check.", "A separate calculation of its harmonic spectrum, by frozen waves, found no imaginary mode at its own wavevectors.", "The remaining notes are on the crystal's structure and ground state.", "The crystal's relaxation began in space group Cccm with 4 atoms in the primitive cell, and ended within 0.03 Å of the higher symmetry of space group P4_2/mmc.", "The crystal lies 9 meV per atom above another structure of this formula, one from the Materials Project in space group C2/c. That structure was calculated in its measured magnetic order, which our search of orders doesn't reach.", "Without a U, the gap in r²SCAN of a compound with moments on an open d shell can be several times too narrow."]}, "run_times": {"this_property": ["r²SCAN relaxation in a fixed cell, 6 runs (8 atoms, 480 k-points, spin-polarised, 1 step): 6 to 10 s each on 16 vCPUs (AMD EPYC), summing to 49 s.", "r²SCAN finite-difference Γ-point phonons with their ground state, 2 runs (8 atoms, 243 k-points, spin-polarised): 55 to 64 s each on 16 vCPUs (AMD EPYC).", "r²SCAN finite-difference Γ-point phonons with their ground state (8 atoms, 243 k-points, spin-polarised): 5.3 min on 16 vCPUs (AMD EPYC).", "Together these used 2.2 vCPU-hours."]}}